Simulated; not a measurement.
{"formula": "RbSb2", "space_group": "C2/m", "property": "point defect", "of": {"defect": "Sb vacancy", "site": ["Sb", "4i", 0.4331, 0, 0.1847]}, "method": {"name": "HSE06 supercell at one k-point, with the atoms held where r²SCAN+rVV10 left them after a search in PBEsol, and corrected for its size", "program": "VASP 6.6.1, with our DFT code for the band gap and the permittivities, and pydefect 0.10.1 for the correction"}, "notes": ["Charges from +3 to −1 were calculated, in a supercell of 48 atoms whose images lie 12.0 Å apart. There, at one mean-value k-point, away from Γ, VASP relaxed twelve defect structures with PBEsol, and then, with r²SCAN+rVV10, the best at each charge that the defect held. A relaxation stops, often at its first step in the second functional, once it is predicted to gain under 4 meV more in the first or 8 meV in the second, and that gain is counted. One that runs out of steps may have up to 50 meV left. The size correction (after Kumagai and Oba) uses a static permittivity of 7.3 to 12.7 by axis. Of two sites it is on the one that is lowest at a charge of +1, by 0.29 eV in PBEsol. Its other charges were started only there, and on another site its levels may differ.", "A shallow level's depth isn't the hybrid's own, since the model takes its mass and permittivity from the study in r²SCAN.", "The remaining notes are on the crystal's structure and ground state.", "Without spin–orbit coupling, a narrow gap in r²SCAN+rVV10 of a compound of Sb, Te, Hg or Tl can be too wide as well as too narrow."], "structure": {"cell": {"a": 13.911, "b": 4.166, "c": 8.592, "beta": 105.25}, "sites": [["Rb", "4i", 0.1637, 0, 0.1993], ["Sb", "4i", 0.0968, 0, 0.6093], ["Sb", "4i", 0.4331, 0, 0.1847]], "relaxed_in": "r²SCAN+rVV10", "starting_structure": "a calculated one from the Materials Project"}, "values": {"host_band_gap_eV": 0.88, "stable_charges": [0, -1], "transition_levels": [{"charges": "0/-1", "above_valence_band_eV": 0.08, "below_conduction_band_eV": 0.8, "kind": "shallow acceptor"}]}, "ground_state": {"method": "r²SCAN+rVV10", "program": "our DFT code", "energy_above_hull_meV_per_atom": 0, "magnetic_order": "none"}, "notes_on_the_results": {"notes": ["VASP then ran HSE06 on two of the defect's structures and on the perfect cell, with the atoms held. Those are the states that were stable in r²SCAN or might become so, and the hybrid hasn't tested any other charge. The valence-band top is the perfect cell's highest level, moved by r²SCAN's step from its k-point to the true top, and the gap of 0.9 eV is HSE06's by our DFT code. These values leave out spin–orbit coupling, which narrows the ground state's gap by 0.05 eV.", "As the Fermi level rises through the gap, the defect's charge goes from 0 to −1. (0/−1) is shallow: no deeper state of its hole was found, and a hydrogen-like model with a calculated band mass of 0.66 free-electron masses binds it by roughly 0.082 eV. No positive state was found to be stable in the gap.", "Counting from the valence-band top, the study from r²SCAN+rVV10's energies, in the same gap, has (0/−1) shallow, about 0.082 eV from the valence-band top by a hydrogen-like model.", "At a charge of −1, its 2 nearest Sb (at first 2.83 Å away) move about 0.5 Å inwards."], "on_the_method": {"known_error": "This sort of defect wasn't checked systematically, but donors' levels deeper than 0.1 eV were 0.3 eV from measured ones on average, and anion vacancies' 0.5 eV."}}, "run_times": {"this_property": ["Our DFT code, r²SCAN single point, 2 runs (6 atoms): 6 s (36 k-points) and 29 s (200 k-points) on 4 vCPUs.", "Our DFT code, r²SCAN single point with band energies (6 atoms, 120 k-points, bands at 168 k-points): 10 s on 16 vCPUs (AMD EPYC).", "Our DFT code, r²SCAN single point with band energies (6 atoms, 120 k-points, bands at 35 k-points): 13 s on 4 vCPUs (AMD EPYC).", "Our DFT code, HSE06 single point with band energies (6 atoms, 80 k-points, bands at 4 k-points): 2.6 min on 16 vCPUs (AMD EPYC).", "Our DFT code, r²SCAN single point with band energies (6 atoms, 96 k-points, bands at 4 k-points): 10 s on 4 vCPUs (AMD EPYC).", "Our DFT code, r²SCAN DFPT Γ-point phonons, permittivity and Born charges with their ground state (6 atoms, 120 k-points, 605-point k-mesh for the density and further k-points of its own for the field's response): 52 s on 16 vCPUs (AMD EPYC).", "pydefect, finite-size charge corrections, 12 runs: 2 to 3 s each on 4 vCPUs, summing to 25 s.", "Its runs, timed or not, include those on the perfect crystal, and the semilocal search for the defect's structures."]}}